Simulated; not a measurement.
{"formula": "Ca2Zn3InAl4", "space_group": "P-4m2", "property": "optical response and colour of a metal", "method": {"name": "r²SCAN", "program": "dft", "known_error": "In our tests on 21 metals, its reflectance near 633 nm missed the measured one by 4 percentage points in the median, but by 19 to 28 in copper, TiN and AuAl₂, and in an earlier test by 38 in VN."}, "notes": ["The spectrum is that of independent particles, without local fields or spin–orbit coupling. The free electrons' damping isn't calculated, but taken as 0.1 eV. The transitions between bands are smeared by 0.1 eV, and their lifetimes, which would smooth peaks and dips, are left out.", "A reflectance is a flat surface's at normal incidence, and the colour is that of its mirror reflection in daylight. They and ε are means over polarisations. The film is free-standing and has that mean ε, and the sunlight is AM1.5G. The sphere is far smaller than the wavelength, and a value for a range is a mean over photon energy.", "The lowest plasmon is taken as the first energy at which ε₁ rises through zero with an ε₂ under 2, or under 5 if that zero is sharp. The strongest peak of energy loss can lie far higher. Over 8 eV ε₁ often grazes zero, so the plasmon can be many eV wide, and another zero could have counted. Its energy hasn't been tested against measurement."], "values": {"unscreened_plasma_energy_of_free_electrons_eV": 5.01, "least_unscreened_plasma_energy_over_polarisations_eV": 3.27, "polarisation_of_plasmon_and_onset": "across c", "lowest_plasmon_eV": 12.75, "interband_onset_eV": null, "reflectance_percent": {"450 nm": 60, "550 nm": 58, "633 nm": 56, "650 nm": 55}, "permittivity_at_633_nm": {"ε1": 4.7, "ε2": 26}, "interband_ε2": {"0.5 eV": 22, "0.75 eV": 24, "1 eV": 24, "1.25 eV": 17, "1.5 eV": 23, "2 eV": 27, "3 eV": 23, "5 eV": 4.7}, "colour_CIELAB": {"L*": 80, "a*": 1, "b*": -3, "C*": 3}, "sunlight_absorbed_by_an_opaque_piece_percent": 40, "daylight_through_a_10_nm_film_percent": 17, "width_of_hyperbolic_range_eV": 0.0, "absorption_of_a_small_sphere_in_water_um2_per_um3": {"400 to 700 nm": 10, "700 to 1350 nm": 5.4}, "mean_interband_ε2_from_800_to_2500_nm": 22}, "structure": {"cell": {"a": 4.2, "c": 11.469}, "sites": [["Ca", "2g", 0, 0.5, 0.2615], ["Zn", "1a", 0, 0, 0], ["Zn", "2g", 0, 0.5, 0.6346], ["In", "1b", 0.5, 0.5, 0], ["Al", "1c", 0.5, 0.5, 0.5], ["Al", "1d", 0, 0, 0.5], ["Al", "2g", 0, 0.5, 0.8508]], "relaxed_in": "r²SCAN", "starting_structure": "a calculated one from the Alexandria database"}, "ground_state": {"method": "r²SCAN", "program": "dft", "energy_above_hull_meV_per_atom": 46, "magnetic_order": "none"}, "notes_on_the_results": {"notes": ["The free electrons' plasma energy is 5.01 eV (5.7 across c and 3.3 along c). The plasmon is given for light polarised across c, where the crystal conducts best. That polarisation's ε₁ first rises through zero at 1.30 eV, but with an ε₂ of 17 that is too damped to count as a plasmon. The lowest zero that is sharp, or has little loss, is the plasmon at 12.75 eV.", "Up to 8 eV, the mean ε₂ of the transitions between bands has a local peak of 27 at 2.1 eV. For light polarised across c, the ε₂ of the transitions between bands is already over 1 at 0.3 eV, the lowest energy that is looked at, so no onset is given. A clear window, in which it stays under 1 just above the plasmon, is looked for only where the plasmon lies under 5 eV.", "Between 0.5 and 5 eV, a small sphere of it in water absorbs with its most prominent peak at 1.24 eV, where its cross-section for each volume is 6.6 μm² per μm³ and ε is −3.2 + 17i for the polarisation that absorbs most. By 5 eV that cross-section has risen further, to 78. The sphere's plasmon needs ε₁ near −3.5 and a small ε₂.", "From 0.67 eV to 1.29 eV, ε₁ is negative for one polarisation and positive for another, and that is the widest of several such stretches. But to count as hyperbolic it has to be larger in size than ε₂ in both, and no such range is 0.05 eV wide. Within that stretch it comes nearest at 0.80 eV, where ε is −28 + 32i across c and 15 + 26i along c."]}, "run_times": {"this_property": ["r²SCAN single point with independent-particle optics (10 atoms, 288 k-points, 111 bands, k·p interpolation between the k-points): 97 s on 4 vCPUs (AMD EPYC)."]}}